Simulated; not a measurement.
{"fragment": "Sc(CH3C(CH2)CH3)Cp2", "formula": "ScC14H18", "abbreviations": {"Cp": "cyclopentadienyl, C5H5"}, "face": "Al₃Sc(111)", "about": "Part of a network of reactions for the thermal atomic layer deposition of Al3Sc on itself. The slab was cut from the crystal at rev-vdW-DF2's lattice (a = 4.094 Å), and is 7.3 Å thick, with its lowest 50% of atoms held and Al and Sc outermost. In rev-vdW-DF2 it had the lowest surface energy of 9 endings of 5 low-index faces that aren't polar, each in its smallest cell, at chemical potentials midway between those of the film's equilibria with its two neighbouring solids. In rev-vdW-DF2's tests of this slab with Cl, CO and an adatom, a finer k-mesh than the energies' moved an energy of adsorption by up to 0.03 eV (2.3%), a wider cell (where the site was the same) by 0.04 eV (2.8%), and more held layers by 0.11 eV (7.6%), where the percentages are of those energies' mean size.", "method": "Plane-wave PAW DFT. rev-vdW-DF2 made the structures and vibrations, from starts that learned potentials proposed, and r²SCAN+rVV10, optB88-vdW and RPBE are single points on those structures. optB88-vdW is close kin to rev-vdW-DF2, so their agreement shows little, and RPBE has no dispersion, so it binds large fragments too weakly. A star marks what is adsorbed. Each fragment is alone in its cell on a clean face, where a film that grows is crowded and rough. Energies are electronic, with no zero-point energy unless they say so. The slab is Al84Sc28, with its lowest 56 atoms held, in a cell of 2.03 nm² by 27.5 Å, with a dipole correction. Its k-mesh is 2×2 shifted for structures and 2×2 shifted for energies, which are extrapolated from a Gaussian smearing of 0.2 eV. Each energy had a search for lower electronic states. rev-vdW-DF2's also tested for a magnet, and the other methods have spin only where it found one. Free molecules and solids were relaxed in rev-vdW-DF2 too, in cells and meshes of their own, and each method has one cutoff for them and the slab. Atoms count as bonded within 1.22 times the sum of their covalent radii plus 0.1 Å, and hollows of different stacking aren't told apart. Wavenumbers are with the slab held still, so by the reduced mass the stretch of a bond to one of its atoms is too low, by up to about half where that atom is much the lighter.", "search": "The learned potential PET-MAD relaxed 112 starts, which were made by docking it at random sites. It then tried 96 changes to the lowest. Another learned potential relaxed 144 more starts. DFT relaxed 4 of the proposed structures.", "known_errors": ["Against 9 binding energies of H, O and small molecules on Ru, Rh and Ir, derived from measurements, the mean absolute error was 0.33 eV (29% of the mean size) in rev-vdW-DF2, 0.49 (43%) in r²SCAN+rVV10, 0.33 (29%) in optB88-vdW and 0.29 (25%) in RPBE. In rev-vdW-DF2, all of them were too strong. RPBE's error is mostly that of NH₃ and two alkanes, which it binds too weakly or not at all. In rev-vdW-DF2, 7 differences between them of over 0.2 eV (0.61 on average) were 25% off, and 100% had the right sign. So rev-vdW-DF2 missed our pass mark (0.2 eV and 25%, with differences under 50% off and 85% right in sign). Trends between faces are barely tested. No measured case had a halogen, a precursor or a large ligand, or was on Mo or a compound.", "In all 26 whole reactions that were checked against tabulated enthalpies (of metal halides, carbonyls and RuO₄), all four methods put the way from the gaseous precursor to the film too far uphill, by a mean 1.6 to 1.9 eV a molecule (47% to 57% of the mean size). Their spread doesn't show this error, and how it's shared among the steps is unknown.", "A random 75 early fragments were searched again, about three times as hard and from another seed. In rev-vdW-DF2 that found a state over 0.1 eV lower (3% of a mean formation energy) in 6 of them, by at most 0.8 eV. The larger ones among them had had about 50 to 65 starts on PET-MAD, where later ones have 112."], "first_starts_that_became_something_else_on_PET-MAD": {"ScCp2* + CH3C(CH2)CH3*": 40, "Sc([CH]1[CH][CH][CH]([CH]2[CH][CH][CH][CH]2)[CH]1)(CH3C(CH2)CH3)*": 2, "Sc(cyclo[CH(CH2C(CH3)2)CHCHCHCH])(Cp)*": 1, "ScH(cyclo[CCHCHCHCH])(Cp)* + CH3C(CH2)CH3*": 1}, "formation_energy_eV": {"reaction": "Sc(solid) + 14 CH4(g) → Sc(CH3C(CH2)CH3)Cp2* + 19 H2(g)", "rev-vdW-DF2": 11.27, "r²SCAN+rVV10": 12.86, "optB88-vdW": 11.0, "RPBE": 14.88, "range": "3.88 eV, 31% of their mean size (1.86 eV without RPBE)", "signs": "agree"}, "in_rev-vdW-DF2": {"bonded": "Sc to 1 Al; C to 1 Sc", "bonds_to_the_slab_Å": {"Sc1–Al(s)": [3.42], "C2–Sc(s)": [2.8]}, "own_bonds_Å": {"Sc1–C2": 2.59, "C2–C5": 1.36, "C5–C6": 1.49, "C5–C10": 1.49, "Sc1–C14": 2.48, "Sc1–C16": 2.47, "C14–C16": 1.41, "Sc1–C18": 2.47, "C16–C18": 1.42, "Sc1–C20": 2.49, "C18–C20": 1.42, "Sc1–C22": 2.49, "C14–C22": 1.42, "C20–C22": 1.42, "Sc1–C24": 2.46, "Sc1–C26": 2.48, "C24–C26": 1.42, "Sc1–C28": 2.49, "C26–C28": 1.42, "Sc1–C30": 2.52, "C28–C30": 1.42, "Sc1–C32": 2.5, "C24–C32": 1.42, "C30–C32": 1.42}, "bader_charge_e": 0.32, "bader_charges_e": {"Sc1": 1.62, "C2": -0.3, "C5": 0.01, "C6": 0.01, "C10": 0.01, "C14": -0.16, "C16": -0.14, "C18": -0.15, "C20": -0.15, "C22": -0.17, "C24": -0.16, "C26": -0.13, "C28": -0.15, "C30": -0.16, "C32": -0.17}, "work_function_eV": {"clean": 4.43, "with_it": 3.62}, "d_band_centre_of_the_bonded_atoms_when_clean_eV": 1.96, "largest_move_of_a_slab_atom_Å": 0.16, "wavenumbers_cm-1": "29 40 48 54 60 60 66 71 87 92 109 123 151 158 176 180 220 235 247 252 296 327 372 388 415 432 596 598 601 604 727 767 770 775 778 782 790 797 814 830 830 832 833 874 876 878 884 925 943 998 1001 1004 1010 1012 1043 1045 1046 1049 1053 1056 1125 1127 1244 1246 1275 1347 1350 1352 1356 1358 1362 1364 1399 1414 1421 1423 1424 1429 1430 1434 1573 2886 2907 2911 2956 2962 3017 3022 3023 3068 3084 3097 3105 3124 3127 3132 3136 3147 3153", "poses_and_their_eV_above_it_on_the_structures_mesh": [["Sc to 1 Al; C to 1 Sc", 0.0], ["Sc to 1 Al; H to 1 Sc", 0.01]], "structure_Å": "Sc1 0.00 0.00 3.50; C2 -0.10 2.46 2.72; H3 -1.09 2.11 2.41; H4 0.81 1.94 2.36; C5 0.04 3.70 3.28; C6 -1.16 4.53 3.63; H7 -2.10 4.04 3.35; H8 -1.16 4.76 4.70; H9 -1.11 5.50 3.10; C10 1.37 4.28 3.60; H11 2.20 3.62 3.30; H12 1.44 4.49 4.68; H13 1.50 5.25 3.09; C14 -2.04 -1.40 3.65; H15 -2.16 -2.26 2.99; C16 -1.44 -1.41 4.93; H17 -1.00 -2.27 5.43; C18 -1.51 -0.08 5.45; H19 -1.15 0.24 6.43; C20 -2.16 0.73 4.50; H21 -2.39 1.79 4.61; C22 -2.49 -0.08 3.38; H23 -3.01 0.25 2.48; C24 1.72 -1.50 4.44; H25 1.47 -2.55 4.59; C26 1.54 -0.45 5.38; H27 1.13 -0.56 6.39; C28 1.99 0.75 4.80; H29 1.99 1.73 5.26; C30 2.48 0.45 3.49; H31 2.93 1.15 2.79; C32 2.31 -0.94 3.28; H33 2.59 -1.49 2.38; Al(s) -0.55 -0.33 0.15; Sc(s) -0.03 2.54 -0.08"}, "doubts": ["Some of these results are doubtful; see the notes after them."], "notes_on_the_results": {"doubts": ["In DFT 1 of its 4 starts didn't stay whole, and the lowest of those became ScCp2* + CH3C(CH2)CH3*, so this minimum may be a high and short-lived one, whose energy is no guide to how strongly the face binds it."]}, "run_times": ["a search for a fragment's poses with the learned potential PET-MAD (145 atoms): 2,805 s on 16 vCPUs (Intel Xeon).", "relaxations with a learned potential, and not DFT (145 atoms): 39 s on one shared H100.", "rev-vdW-DF2 relaxation of a slab, 5 runs (112 to 145 atoms): 53 to 5,333 s each on 16 vCPUs (AMD EPYC, Intel Xeon).", "rev-vdW-DF2 single point on a slab, with a search for lower electronic states, 4 runs (112 to 145 atoms): 47 to 405 s each on 16 vCPUs (AMD EPYC, Intel Xeon).", "r²SCAN+rVV10 single point on a slab, with a search for lower electronic states, 2 runs (112 to 145 atoms): 153 to 230 s each on 16 vCPUs (AMD EPYC, Intel Xeon).", "optB88-vdW single point on a slab, with a search for lower electronic states, 2 runs (112 to 145 atoms): 37 to 114 s each on 16 vCPUs (AMD EPYC, Intel Xeon).", "RPBE single point on a slab, with a search for lower electronic states, 2 runs (112 to 145 atoms): 37 to 43 s each on 16 vCPUs (AMD EPYC).", "rev-vdW-DF2 force constants of an adsorbate by finite differences in the DFT code, 6 runs (145 atoms): 784 to 3,294 s each on 16 vCPUs (AMD EPYC, Intel Xeon)."]}